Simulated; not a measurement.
{"formula": "Ca3TaN3", "space_group": "Cmcm", "property": "refractive index and optical absorption", "method": {"name": "r²SCAN by independent particles, moved to HSE06's gap, without excitons, local fields, phonons or spin–orbit coupling", "program": "dft", "known_error": "In our tests on 54 crystals with direct gaps over 1.2 eV, it missed the refractive index measured below the gap by 3% on average, while Abbe numbers were about a quarter too high, and absorption near the edge was often only half the measured."}, "notes": ["The onsets share the error of HSE06's gap. In our tests on 150 semiconductors to which it gave 1 to 4 eV, HSE06 missed the measured gap by 0.3 eV on average, and was up to about 1 eV too narrow in ionic ones.", "Coordinates of k are in the reciprocal axes of the conventional cell."], "caution": "Some of these results are doubtful; see the notes after them.", "structure": {"cell": {"a": 8.738, "b": 10.627, "c": 5.146}, "sites": [["Ca", "4c", 0, 0.107, 0.25], ["Ca", "8g", 0.2194, 0.3889, 0.25], ["Ta", "4c", 0, 0.6918, 0.25], ["N", "4c", 0, 0.874, 0.25], ["N", "8g", 0.2032, 0.6174, 0.25]], "relaxed_in": "r²SCAN", "starting_structure": "a calculated one, made by putting other elements into a structure from the Materials Project or the Crystallography Open Database and relaxing it with the learned potential PET-OMat"}, "values": {"refractive_index_at_long_wavelengths": 2.94, "electronic_permittivity": 9.23, "refractive_index_at_589_nm": 2.13, "refractive_index_at_589_nm_by_polarisation": {"along a": 2.66, "along b": 2.62, "along c": 1.13}, "birefringence_at_long_wavelengths": 1.638, "birefringence_at_589_nm": 1.533, "abbe_number": null, "onset_of_direct_absorption_at_1_per_μm_eV": 1.19, "onset_above_band_gap_eV": 0.0, "onset_of_direct_absorption_at_10_per_μm_eV": 1.28, "direct_absorption_at_589_nm_per_μm": 20, "efficiency_of_an_ideal_solar_cell_0.5_μm_thick_by_direct_absorption_percent": 33.3}, "ground_state": {"method": "r²SCAN", "program": "dft", "energy_above_hull_meV_per_atom": 17, "magnetic_order": "none"}, "notes_on_the_results": {"notes": ["Every transition is moved up by 0.22 eV, which makes the least direct gap 1.19 eV, as in HSE06. That is also its band gap.", "The transition across r²SCAN's least direct gap, at a point near k = (0.07, 0, 0.48), is allowed: its Kane energy 2|p|²/m is 2.25 eV, as a mean over polarisations (0.00 along a, 0.00 along b and 6.8 along c). Another strong transition lies only 0.15 eV higher, and isn't counted.", "Some polarisation reaches 1 per μm at 1.19 eV, and at 2.18 eV all of them do, a spread of 0.99 eV. By axis, it is first reached at 2.18 eV along a, 1.37 eV along b and 1.19 eV along c.", "Up to 8 eV, the mean ε₂, smoothed by 0.1 eV, has peaks of 18 at 1.4 eV and 7.1 at 5.5 eV.", "Light of 589 nm lies above the direct gap, so the index there is the real part of a complex one, which we haven't tested and which can change fast with the wavelength. The mean index rises by 0.0408 from 656 to 486 nm, for an Abbe number of 27.8, which doesn't count, since the crystal absorbs at or near those wavelengths.", "The mean indices, the absorption, its onsets and the efficiency are from n and k averaged over the three principal polarisations, whose permittivities are the eigenvalues of the complex tensor. The electronic permittivity is the mean of those eigenvalues in the static limit, and so needn't be the mean index squared. At 589 nm the three polarisations have indices of 1.13, 2.62 and 2.66, and coefficients 4πk/λ of 57, 1.3 and 0.32 per μm. Where the polarisations differ much, a real film or powder can be far from their mean, depending on its grains' size and orientation. Strong transitions at lower photon energies push at least one polarisation's ε₁ near or below zero there. Local fields and those transitions' lifetimes would move and weaken that resonance, so the values at this wavelength are only rough.", "Sunlight (AM1.5G) offers 40.4 mA/cm² above the band gap of 1.19 eV, of which a film 500 nm thick on a mirror, with no reflection at its front, absorbs 40.3. With only the radiative loss of a perfect absorber with that gap, a film's efficiency would be 33.3%.", "The remaining notes are on the crystal's structure and ground state.", "At its size, the gap in r²SCAN is typically 20 to 40% too narrow, by our tests, and can be under half the real one."]}, "run_times": {"this_property": ["HSE06 single point with band energies (14 atoms, 64 k-points, bands at 2 k-points): 24 s on 16 vCPUs (AMD EPYC).", "r²SCAN single point with independent-particle optics (14 atoms, 64 k-points, 147 bands, k·p interpolation between the k-points): 77 s on 4 vCPUs (AMD EPYC).", "r²SCAN single point with independent-particle optics (14 atoms, 64 k-points, 1 k-point for the optics, 60 empty bands): 18 s on 4 vCPUs (AMD EPYC).", "Together these used 13 vCPU-minutes."]}}